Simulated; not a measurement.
{"formula": "NaErCl4", "space_group": "P2/c", "property": "band gap", "method": {"name": "HSE06, without phonons or spin–orbit coupling", "program": "our DFT code"}, "notes": ["HSE06's band edges were sought on its k-mesh, at points where the ground state's bands lie at or near their edges, and where its own levels pointed to a narrower gap. So a place that symmetry doesn't fix is usually taken from those bands, and is only rough.", "Real 4f levels can lie within the gap, and absorb light below it.", "Coordinates of k are in the reciprocal axes of the conventional cell.", "The remaining notes are on the crystal's structure and ground state.", "Er is calculated as trivalent, with its 4f electrons held in the core, so their moment and levels are left out. Its PAW file is pslibrary's, regenerated with an added f projector that was set by agreement with VASP."], "values": {"band_gap_eV": 6.24, "gap_type": "indirect", "valence_top_at": "zone-boundary point k = (0, 0.5, 0)", "conduction_bottom_at": "near k = (0.05, 0, 0.44)", "least_direct_gap_eV": 6.35, "least_direct_gap_at": "near k = (0.07, 0.04, 0.4)"}, "structure": {"cell": {"a": 6.23, "b": 7.557, "c": 6.673, "beta": 91.43}, "sites": [["Na", "2e", 0, 0.1447, 0.25], ["Er", "2f", 0.5, 0.6568, 0.25], ["Cl", "4g", 0.2476, 0.1209, 0.59], ["Cl", "4g", 0.2693, 0.3958, 0.0699]], "relaxed_in": "r²SCAN+rVV10", "starting_structure": "a calculated one from the Materials Project"}, "ground_state": {"method": "r²SCAN+rVV10", "program": "our DFT code", "energy_above_hull_meV_per_atom": 3, "band_gap_eV": 5.36, "magnetic_order_without_4f_moments": "none"}, "notes_on_the_results": {"on_the_method": {"known_error": "In our tests on 19 halides to which it gave over 6 eV, HSE06 was 2 eV narrower than the measured gap on average."}}, "run_times": {"this_property": ["Our DFT code, HSE06 single point with band energies (12 atoms, 3×3×3 k-mesh, bands at 9 k-points): 1.7 min on 16 vCPUs (AMD EPYC)."]}}